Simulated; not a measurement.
{"formula": "LaCu2AlS4", "space_group": "I222", "property": "infrared spectrum", "method": {"name": "r²SCAN, from the harmonic vibrations at Γ and the Born charges", "program": "dft", "known_error": "In our tests of r²SCAN on 200 measured infrared and Raman lines of 41 crystals, half of the frequencies were within 1.6% and nine in ten within 7%, soft ones worst, but no intensity was compared with a measurement."}, "notes": ["By symmetry, the optical modes are 4A, seen in Raman spectra alone; and 5B1 + 6B2 + 6B3, seen in both Raman and infrared spectra.", "Only a few kinds of bond are examined in naming a mode's motion, so it may also stretch others.", "The lines are at their harmonic, transverse frequencies, and a negative one is imaginary. Stability away from Γ wasn't calculated. Intensities are areas, averaged over directions and for a mole of the formula as it's written. A relative one has the largest as 100, and is null where symmetry forbids the line. Brackets give the direction of the field that is absorbed. Only the main shares of the kinetic energy are given.", "The remaining notes are on the crystal's structure and ground state.", "r²SCAN puts Cu's and Ag's filled d levels too high, so such a compound's gap is typically 0.6 to 1.1 eV too narrow, and can close."], "caution": "Some of these results are doubtful; see the notes after them.", "structure": {"cell": {"a": 6.307, "b": 6.649, "c": 7.507}, "sites": [["La", "2a", 0, 0, 0], ["Cu", "4j", 0, 0.5, 0.1818], ["Al", "2c", 0, 0, 0.5], ["S", "8k", 0.2088, 0.1925, 0.3276]], "relaxed_in": "r²SCAN", "starting_structure": "a calculated one from the Alexandria database"}, "values": {"infrared_active_lines": 17, "strongest_line_cm-1": null, "as_calculated_for_the_unstable_structure": {"strongest_line_cm-1": 444, "its_intensity_km_per_mol": 587, "total_intensity_km_per_mol": 3319, "highest_polar_longitudinal_frequency_cm-1": 474, "lines": [{"frequency_cm-1": -40, "symmetry": "B3 (∥ a)", "relative_intensity": 6, "raman_active": true, "kinetic_energy": "Cu 91%", "motion": "stretches Cu–S"}, {"frequency_cm-1": -24, "symmetry": "B2 (∥ b)", "relative_intensity": 25, "raman_active": true, "kinetic_energy": "Cu 77%, S 18%", "motion": "stretches Cu–S"}, {"frequency_cm-1": 70, "symmetry": "B1 (∥ c)", "relative_intensity": 0, "raman_active": true, "kinetic_energy": "Cu 65%, La 30%"}, {"frequency_cm-1": 73, "symmetry": "A", "relative_intensity": null, "raman_active": true, "kinetic_energy": "Cu 100%"}, {"frequency_cm-1": 77, "symmetry": "B3 (∥ a)", "relative_intensity": 13, "raman_active": true, "kinetic_energy": "La 56%, Cu 22%, S 20%"}, {"frequency_cm-1": 79, "symmetry": "B2 (∥ b)", "relative_intensity": 28, "raman_active": true, "kinetic_energy": "La 56%, Cu 24%, S 19%"}, {"frequency_cm-1": 140, "symmetry": "B1 (∥ c)", "relative_intensity": 60, "raman_active": true, "kinetic_energy": "S 47%, La 36%"}, {"frequency_cm-1": 145, "symmetry": "B2 (∥ b)", "relative_intensity": 8, "raman_active": true, "kinetic_energy": "S 36%, Cu 34%, Al 24%"}, {"frequency_cm-1": 174, "symmetry": "B3 (∥ a)", "relative_intensity": 49, "raman_active": true, "kinetic_energy": "S 85%"}, {"frequency_cm-1": 185, "symmetry": "B2 (∥ b)", "relative_intensity": 29, "raman_active": true, "kinetic_energy": "S 92%"}, {"frequency_cm-1": 187, "symmetry": "A", "relative_intensity": null, "raman_active": true, "kinetic_energy": "S 100%"}, {"frequency_cm-1": 190, "symmetry": "B3 (∥ a)", "relative_intensity": 5, "raman_active": true, "kinetic_energy": "S 50%, Al 33%, Cu 17%"}, {"frequency_cm-1": 234, "symmetry": "A", "relative_intensity": null, "raman_active": true, "kinetic_energy": "S 100%", "motion": "stretches Cu–S"}, {"frequency_cm-1": 256, "symmetry": "B1 (∥ c)", "relative_intensity": 46, "raman_active": true, "kinetic_energy": "S 81%, Al 18%"}, {"frequency_cm-1": 290, "symmetry": "B1 (∥ c)", "relative_intensity": 15, "raman_active": true, "kinetic_energy": "S 95%", "motion": "stretches Cu–S"}, {"frequency_cm-1": 312, "symmetry": "B3 (∥ a)", "relative_intensity": 31, "raman_active": true, "kinetic_energy": "S 62%, Cu 36%", "motion": "stretches Cu–S"}, {"frequency_cm-1": 319, "symmetry": "B2 (∥ b)", "relative_intensity": 24, "raman_active": true, "kinetic_energy": "S 57%, Cu 33%", "motion": "stretches Cu–S"}, {"frequency_cm-1": 342, "symmetry": "A", "relative_intensity": null, "raman_active": true, "kinetic_energy": "S 100%"}, {"frequency_cm-1": 443, "symmetry": "B2 (∥ b)", "relative_intensity": 76, "raman_active": true, "kinetic_energy": "Al 52%, S 47%", "motion": "stretches Al–S"}, {"frequency_cm-1": 444, "symmetry": "B3 (∥ a)", "relative_intensity": 100, "raman_active": true, "kinetic_energy": "Al 52%, S 48%", "motion": "stretches Al–S"}, {"frequency_cm-1": 452, "symmetry": "B1 (∥ c)", "relative_intensity": 51, "raman_active": true, "kinetic_energy": "Al 58%, S 42%", "motion": "stretches Al–S"}]}}, "ground_state": {"method": "r²SCAN", "program": "dft", "energy_above_hull_meV_per_atom": 78, "magnetic_order": "none"}, "notes_on_the_results": {"notes": ["No line or strength counts as a value, since the structure is unstable.", "The Born charges, as means over directions and each element's atoms, are 4.67 for La, 0.85 for Cu, 2.63 for Al and −2.25 for S. A line's dipole needn't follow from the mean Born charges, since their principal values run from 0.48 to 1.51 for Cu and from −3.07 to −1.46 for S.", "An imaginary frequency means that in r²SCAN the crystal would distort along that vibration. Moving the atoms along the vibration at 40i cm⁻¹ would lower the space group to C2."]}, "run_times": {"this_property": ["r²SCAN DFPT Γ-point phonons, permittivity and Born charges with their ground state (8 atoms, 144 k-points, further k-points of its own for the field's response): 42 s on 16 vCPUs (Intel Xeon).", "r²SCAN DFPT Γ-point phonons with their ground state (8 atoms, 576 k-points): 72 s on 16 vCPUs (Intel Xeon).", "Together these used 30 vCPU-minutes."]}}